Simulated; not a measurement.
{"formula": "Ir2In2Ga", "space_group": "Ibam", "property": "orbital make-up of the electronic states", "method": {"name": "r²SCAN, with Löwdin's projections of the states", "program": "our DFT code", "known_error": "In our tests on 61 crystals, our DFT code and VASP agreed within 0.05 eV on a centre and 1 point on a share nine times in ten, but another choice of orbitals often changes a share by 10 to 60% of itself, and typically moves a centre by 0.1 eV, or by 0.3 for an early metal's d and 0.7 for a metal's p."}, "notes": ["Our DFT code projects the states on free atoms' orbitals, made orthogonal by Löwdin's method, and our own script averages over energy, so counts and shares are approximate.", "A shell's centre is the mean energy of the middle 80% of its filled states, over all its element's atoms, and its marks are the means around their 10% and 90% points. Its count includes its share of the bonds, so a formally empty shell has one too.", "Energies are from the Fermi level, and states are counted down to −12 eV, or −17 for In 5s, In 5p, Ga 4s and Ga 4p. A shell may have gaps between its marks, so its centre is a mean and needn't be a level. Weight in a distant band can pull a mark far out, and the centre too.", "Densities of states are of both spins, and are converged to about 5%, except beside narrow peaks and in dips. Those at the Fermi level are averaged over about 0.1 eV, so beside a steep edge they take in its tail.", "The rest of the states lies in shells that aren't named, such as most elements' outer s, or in no orbital, as between the atoms. Most metals' empty p shells aren't projected on, so their neighbours' counts and shares take in part of that weight.", "These states are calculated without spin–orbit coupling, which would split In 5p and Ir 5d."], "caution": "The crystal's structure or ground state is in some doubt; see the notes after the results.", "values": {"filled_shells": {"Ir 5d": {"electrons_per_atom": 8.1, "centre_eV": -2.64, "lower_mark_eV": -4.8, "upper_mark_eV": -0.9}, "In 5s": {"electrons_per_atom": 1.1, "centre_eV": -6.05, "lower_mark_eV": -8.9, "upper_mark_eV": -2.4}, "In 5p": {"electrons_per_atom": 2.0, "centre_eV": -3.83, "lower_mark_eV": -8.1, "upper_mark_eV": -0.9}, "Ga 4s": {"electrons_per_atom": 1.0, "centre_eV": -7.28, "lower_mark_eV": -10.2, "upper_mark_eV": -2.9}, "Ga 4p": {"electrons_per_atom": 2.1, "centre_eV": -4.4, "lower_mark_eV": -8.5, "upper_mark_eV": -1.2}}, "states_at_the_fermi_level_per_eV_per_atom": 0.37, "mean_states_per_eV_per_atom_in_ranges_from_the_fermi_level": {"−1.5 to 0 eV": 0.62, "−0.3 to 0 eV": 0.44, "0 to 0.3 eV": 0.33, "0 to 1.5 eV": 0.34}, "shares_at_the_fermi_level_percent": {"Ir 5d": 59, "In 5p": 21, "Ga 4p": 9, "In 5s": 4, "Ga 4s": 2, "the rest": 5}, "states_at_the_fermi_level_per_eV_per_atom_of_its_element": {"Ir 5d": 0.54, "In 5s": 0.034, "In 5p": 0.19, "Ga 4s": 0.03, "Ga 4p": 0.16}}, "structure": {"cell": {"a": 6.779, "b": 10.612, "c": 5.028}, "sites": [["Ir", "8j", 0.1973, 0.4281, 0], ["In", "8j", 0.1576, 0.6916, 0], ["Ga", "4a", 0, 0, 0.25]], "relaxed_in": "r²SCAN", "starting_structure": "a calculated one from the Alexandria database"}, "ground_state": {"method": "r²SCAN", "program": "our DFT code", "energy_above_hull_meV_per_atom": 89, "magnetic_order": "none"}, "notes_on_the_results": {"notes": ["Within 1.5 eV of the Fermi level the density of states, per eV and atom and averaged over about 0.1 eV, is highest (1.09) at −1.40 eV. Within 1.5 eV of the Fermi level it is lowest (0.23) at the upper end of that range.", "The remaining notes are on the crystal's structure and ground state.", "The crystal lies 89 meV per atom above another structure of this formula, one from Alexandria in space group Immm."]}, "run_times": {"this_property": ["Our DFT code, r²SCAN single point with density of states (10 atoms, 8×8×8 k-mesh, 15×15×15 k-mesh for the density of states): 89 s on 16 vCPUs (Intel Xeon)."]}}